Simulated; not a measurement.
{"formula": "Ca2CoRh2Ir2B4", "space_group": "Fmmm", "property": "plasma frequency and Fermi velocity", "method": {"name": "r²SCAN", "program": "The DFT code and BoltzTraP2 26.3.1", "known_error": "In our tests on 28 metals, its plasma frequencies missed the measured ones by 13% in the median and were mostly too high, most of all in the magnets Fe and FeSn, at 1.7 and 2.6 times the measured."}, "notes": ["BoltzTraP2 interpolated the bands from 636 irreducible k-points. The sums over the Fermi surface are at 300 K, without spin–orbit coupling. The plasma frequency is Drude's, unscreened. All electrons are taken to have one mean free path λ, which isn't calculated. Correlations that make electrons heavier are left out.", "The remaining notes are on the crystal's structure and ground state.", "r²SCAN puts the magnetic metals Cr, Fe and Co too low in energy beside many of their compounds, so one that has been made can seem unstable, most of all where that element is among its competing phases."], "values": {"plasma_frequency_eV": 3.27, "rms_fermi_velocity_1e5_m_per_s": 3.58, "resistivity_times_mean_free_path_1e-16_ohm_m2": 18.6, "lowest_plasma_frequency_eV": 2.36, "highest_plasma_frequency_eV": 4.0, "resistivity_times_mean_free_path_along_best_axis_1e-16_ohm_m2": 13.7, "resistivity_times_mean_free_path_along_worst_axis_1e-16_ohm_m2": 28.7}, "structure": {"cell": {"a": 5.494, "b": 9.342, "c": 11.193}, "sites": [["Ca", "8i", 0, 0, 0.3605], ["Co", "4a", 0, 0, 0], ["Rh", "8f", 0.25, 0.25, 0.25], ["Ir", "8e", 0.25, 0.25, 0], ["B", "16m", 0, 0.1528, 0.1281]], "relaxed_in": "r²SCAN", "starting_structure": "a calculated one from the Open Quantum Materials Database"}, "ground_state": {"method": "r²SCAN", "program": "dft", "energy_above_hull_meV_per_atom": 79, "magnetic_order": "none"}, "notes_on_the_results": {"notes": ["The plasma frequency is 4.00 eV along c, 3.25 along a and 2.36 along b, with a root mean square of 3.27. On their own k-mesh, these sums have 0.42 states per eV and atom at the Fermi level.", "The resistivity times λ is 13.7 × 10⁻¹⁶ Ω m² along c, 18.7 along a and 28.7 along b, with a harmonic mean of 18.6."]}, "run_times": {"this_property": ["r²SCAN single point with band energies, 5 runs (11 atoms, 360 k-points): from 7 s (bands at 96 k-points) to 24 s (bands at 636 k-points) on 16 vCPUs, summing to 69 s.", "BoltzTraP2, band interpolation and Boltzmann transport, 3 runs (11 atoms, 5 bands): from 4 s (96 irreducible k-points) to 5 s (636 irreducible k-points) on 4 vCPUs (AMD EPYC), summing to 14 s.", "Together these used 19 vCPU-minutes."]}}